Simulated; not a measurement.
{"material": "Pt3Bi2Se2", "space_group": "I2_13 (199)", "method": "Plane-wave PAW DFT in our DFT code, on a perfect, fully ordered crystal, which may really be disordered, or stable only at another pressure or temperature. The main method, r²SCAN, relaxed it at 0 K within its space group, and searched its primitive cell for a lower electronic or magnetic state. Its Fermi surface is in r²SCAN, PBEsol, LAK (the meta-GGA of Lebeda, Aschebrock and Kümmel), HSE06 and r²SCAN with spin–orbit coupling, all from that structure and any moments, with no further search. Spin–orbit coupling is left out unless it's named. The interpolated bands were cut into sheets at a row of energies, for a thermal mean at 295 K, and Chambers's formula was summed over the electrons' semiclassical orbits on them, without magnetic breakdown. Except in any section on phonons, the scattering isn't calculated. Every state is assumed to have either the same mean free path λ or the same relaxation time, whose size then cancels from the weak-field Hall coefficient.", "definitions": "The Hall tensor R is that of E = (R B) × J, and is negative for electrons. Its mean is a third of its trace. The Hall density is 1/|eR|, from that mean, and counts the carriers only for a single round pocket. ρλ is the resistivity times an equal path, and its mean is that of the mean conductivity. The Hall mobility is the size of the mean R over the mean resistivity, so in an anisotropic metal it mixes directions. It's left out where the anisotropy is extreme, or puts it above the mobility for every choice of axes. The ballistic conductance is per area of the named plane. x lies along a, y in the plane of a and b, and z at right angles to both.", "tests": "Our tests, as shares of a Hall tensor's largest component (or of 0.5e-10 m³/C, if that is more), for assumed scattering: in the main method, finer meshes and sheets moved about 4,000 metals' tensors at 0 K by a median 0.3%, about one in 100 by over 10%, and the worst by 56%. Our own sum over the triangles stands in for the orbits where the usual sheets failed, where ρλ differs over tenfold between directions, or where the tensors at 0 and 295 K lie very far apart. In PBEsol, VASP with BoltzTraP2 repeated 131 cells of up to 8 atoms within a median 2.5% for equal paths and 5% for equal times, though a tenth were over about 20% off, and the worst 73%. The finer settings moved the mean transverse magnetoresistance at 100 T nm by a median 0.3% of itself and up to 20%, where it's over 0.001%. HSE06's k-mesh is twice as coarse as the others', and neither it nor the phonons' meshes were tested.", "lab_check": "Our Hall coefficients missed their lab check, which was fixed beforehand for equal paths. In 15 nonmagnetic compounds at room temperature, two of them silicides and none an aluminide, the main method's differed from the measured ones by a median 59%, with one sign wrong, and 5 of 14 elements' signs were wrong too. For equal times the compounds' differed by 57%, with no sign wrong. With the phonons' own scattering they differed by 39%, with no sign wrong, in the 14 that gave a value. Most of the measurements are of films or were read off figures, and three doubtful ones were left out. Other studies of three of our worst misses, which we looked for only afterwards, differ from those used by up to tenfold and lie nearer to ours, so these figures may overstate our errors up to twofold.", "doubts": ["Some of these results are doubtful; see the notes after them."], "with_the_phonons'_scattering": "Its phonons weren't calculated, so its stability is unchecked too.", "Hall_coefficient_at_295_K_for_assumed_scattering_1e-10_m3_C": {"r²SCAN": {"equal_mean_free_paths": 1.99, "equal_relaxation_times": 8.48}, "PBEsol": {"equal_mean_free_paths": 2.31, "equal_relaxation_times": 9.31}, "LAK": {"equal_mean_free_paths": 1.85, "equal_relaxation_times": 8.11}, "HSE06": {"equal_mean_free_paths": 2.19, "equal_relaxation_times": 8.81}, "r²SCAN with spin–orbit coupling": {"equal_mean_free_paths": -5.05, "equal_relaxation_times": 5.06}}, "its_mean_for_equal_paths": {"sign": "The methods disagree on its sign.", "range_across_methods_1e-10_m3_C": 7.36, "as_percent_of_their_mean_size": 270.0, "equal_times_give_the_opposite_sign_in": ["r²SCAN with spin–orbit coupling"]}, "from_that_mean": {"r²SCAN": {"sign": "as of holes", "Hall_density_1e22_per_cm3": 3.13, "Hall_density_per_atom": 0.714, "Hall_mobility_for_each_nm_of_path_cm2_V_s": 0.612}, "PBEsol": {"sign": "as of holes", "Hall_density_1e22_per_cm3": 2.7, "Hall_density_per_atom": 0.614, "Hall_mobility_for_each_nm_of_path_cm2_V_s": 0.71}, "LAK": {"sign": "as of holes", "Hall_density_1e22_per_cm3": 3.38, "Hall_density_per_atom": 0.769, "Hall_mobility_for_each_nm_of_path_cm2_V_s": 0.565}, "HSE06": {"sign": "as of holes", "Hall_density_1e22_per_cm3": 2.85, "Hall_density_per_atom": 0.648, "Hall_mobility_for_each_nm_of_path_cm2_V_s": 0.673}}, "by_band_in_r²SCAN_for_equal_paths": {"about": "The bands near the Fermi level, upwards in energy, but for those with next to no part. Two that a screw axis sticks together on a face of the zone count as one.", "bands": [{"percent_of_the_conductivity": 8.4, "part_of_the_mean_Hall_coefficient_1e-10_m3_C": 2.73}, {"percent_of_the_conductivity": 39.0, "part_of_the_mean_Hall_coefficient_1e-10_m3_C": 9.09}, {"percent_of_the_conductivity": 52.6, "part_of_the_mean_Hall_coefficient_1e-10_m3_C": -9.83}]}, "magnetoresistance": {"about": "The rise of the resistivity in a field, in % and to no finer than 0.001, for equal paths. It depends only on the field times the path. A mean is over fields and currents along x, y and z. These values have no lab check.", "transverse_mean": {"r²SCAN": {"100 T nm": 1.2, "1000 T nm": 56.0}, "PBEsol": {"100 T nm": 1.2, "1000 T nm": 55.0}, "LAK": {"100 T nm": 1.2, "1000 T nm": 56.0}, "HSE06": {"100 T nm": 1.2, "1000 T nm": 56.0}, "r²SCAN with spin–orbit coupling": {"100 T nm": 1.4, "1000 T nm": 54.0}}, "longitudinal_mean": {"r²SCAN": {"100 T nm": 0.63, "1000 T nm": 19.0}, "PBEsol": {"100 T nm": 0.61, "1000 T nm": 19.0}, "LAK": {"100 T nm": 0.64, "1000 T nm": 18.0}, "HSE06": {"100 T nm": 0.68, "1000 T nm": 21.0}, "r²SCAN with spin–orbit coupling": {"100 T nm": 0.87, "1000 T nm": 18.0}}}, "Fermi_surface": {"r²SCAN": {"rho_lambda_1e-16_ohm_m2": 32.5, "mean_speed_1e5_m_s": 6.71, "ballistic_conductance_1e15_S_m2": {"(001)": 0.233, "(110)": 0.228, "(111)": 0.23}}, "PBEsol": {"rho_lambda_1e-16_ohm_m2": 32.6, "mean_speed_1e5_m_s": 6.3, "ballistic_conductance_1e15_S_m2": {"(001)": 0.232, "(110)": 0.228, "(111)": 0.23}}, "LAK": {"rho_lambda_1e-16_ohm_m2": 32.7, "mean_speed_1e5_m_s": 6.78, "ballistic_conductance_1e15_S_m2": {"(001)": 0.232, "(110)": 0.227, "(111)": 0.229}}, "HSE06": {"rho_lambda_1e-16_ohm_m2": 32.6, "mean_speed_1e5_m_s": 7.73, "ballistic_conductance_1e15_S_m2": {"(001)": 0.233, "(110)": 0.228, "(111)": 0.23}}, "r²SCAN with spin–orbit coupling": {"rho_lambda_1e-16_ohm_m2": 38.6, "mean_speed_1e5_m_s": 5.51, "ballistic_conductance_1e15_S_m2": {"(001)": 0.197, "(110)": 0.193, "(111)": 0.194}}}, "at_0_K": {"Hall_coefficient_1e-10_m3_C": {"r²SCAN": {"equal_mean_free_paths": 1.72, "equal_relaxation_times": 8.32}}, "largest_change_of_a_component_with_finer_meshes_and_sheets_in_r²SCAN": {"equal_mean_free_paths": {"1e-10_m3_C": 0.002, "percent_of_the_largest_component": 0.1}, "equal_relaxation_times": {"1e-10_m3_C": 0.004, "percent_of_the_largest_component": 0.1}}}, "copper_calculated_likewise": {"Hall_coefficient_at_295_K_1e-10_m3_C": {"with_the_phonons'_scattering": {"r²SCAN": -0.399, "PBEsol": -0.389, "RPBE": -0.477}, "equal_mean_free_paths": {"r²SCAN": -0.357, "PBEsol": -0.358, "LAK": -0.35, "HSE06": -0.375}, "equal_relaxation_times": {"r²SCAN": -0.452, "PBEsol": -0.453, "LAK": -0.444, "HSE06": -0.472}}, "transverse_magnetoresistance_at_100_T_nm_percent": {"r²SCAN": 0.027, "PBEsol": 0.027, "LAK": 0.027, "HSE06": 0.028}}, "structure_in_r²SCAN": {"conventional_cell": {"lengths_A": [8.6076, 8.6076, 8.6076], "angles_deg": [90.0, 90.0, 90.0]}, "primitive_vectors_A": [[-4.3038, 4.3038, 4.3038], [4.3038, -4.3038, 4.3038], [4.3038, 4.3038, -4.3038]], "fractional_sites": [["Pt", 0.25, 0.5469, 0.2969], ["Pt", 0.75, 0.9531, 0.2031], ["Pt", 0.2969, 0.25, 0.5469], ["Pt", 0.2031, 0.75, 0.9531], ["Pt", 0.5469, 0.2969, 0.25], ["Pt", 0.9531, 0.2031, 0.75], ["Bi", 0.0332, 0.0332, 0.0332], ["Bi", 0.5, 0.0, 0.4668], ["Bi", 0.0, 0.4668, 0.5], ["Bi", 0.4668, 0.5, 0.0], ["Se", 0.5639, 0.5639, 0.5639], ["Se", 0.5, 0.0, 0.9361], ["Se", 0.0, 0.9361, 0.5], ["Se", 0.9361, 0.5, 0.0]]}, "notes_on_the_results": {"doubts": ["In HSE06 the program warned of a possible lower state, with a gap or unpaired spins, though true metals can get that warning too. None was searched for.", "In r²SCAN its bands' parts of the mean Hall coefficient for equal paths nearly cancel, so unequal scattering could change even its sign."]}, "run_times": ["r²SCAN relaxation of the crystal, with a search for lower electronic states, in our DFT code (14 atoms): 411 s on 32 vCPUs (AMD EPYC 9755).", "r²SCAN Fermi sheets at 295 K, with their orbits in a magnetic field, in our DFT code (14 atoms): 102 s on 16 vCPUs (Intel Xeon).", "r²SCAN Fermi sheets at 0 K, with their orbits in a magnetic field, in our DFT code, 2 runs (14 atoms): 85 to 124 s each on 16 vCPUs (Intel Xeon).", "PBEsol Fermi sheets at 295 K, with their orbits in a magnetic field, in our DFT code (14 atoms): 33 s on 16 vCPUs (AMD EPYC).", "LAK Fermi sheets at 295 K, with their orbits in a magnetic field, in our DFT code (14 atoms): 90 s on 16 vCPUs (Intel Xeon).", "HSE06 Fermi sheets at 295 K, with their orbits in a magnetic field, in our DFT code (14 atoms): 145 s on 16 vCPUs (AMD EPYC).", "r²SCAN with spin–orbit coupling Fermi sheets at 295 K, with their orbits in a magnetic field, in our DFT code (14 atoms): 689 s on 16 vCPUs (Intel Xeon)."]}